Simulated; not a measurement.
{"formula": "Mn2Pd2Au5", "space_group": "Cc", "property": "magnetic ground state among collinear orders", "method": {"name": "r²SCAN", "program": "dft", "known_error": "On metals of V to Ni other than oxides and halides in our tests, it told rightly whether a magnet has a net moment or is an antiferromagnet in 82 of 96, made strong magnets' net moments 14% too large on average, and gave moments to 13 of 22 that have no magnetic order. Its competing phases and elements may have used any of our builds. Put on one zero, their energies agreed within 0.13 meV per atom in nine of ten, but about one magnetic run in fifty ended in another state."}, "notes": ["The moments are spins alone, and a site's is that within a sphere whose radius is about 0.4 of its atom's shortest bond.", "A label such as Mn1 counts that element's sites, in the structure's order.", "The values with spin–orbit coupling rest on a further run, with no atom moved and the spins started along c. All the others leave it out.", "Plain r²SCAN's moments in the antiferromagnetic metals that we tested were about right where the measured ones are large, but 1 to 2 μB too high where those are about 2 μB or less. Plain r²SCAN also gives moments, small or large, to many metals that have no magnetic order."], "caution": "Some of these results are doubtful; see the notes after them.", "values": {"magnetic_order": "antiferromagnetic", "kind_of_order_is_decided_in_this_method": true, "net_moment_μB_per_formula_unit": 0.0, "site_moments_μB": {"Mn1": [4.26, -4.26], "Mn2": [4.29, -4.29], "Pd1": [0.05, -0.05], "Pd2": [0.11, -0.11], "Au4": [0.06, -0.06], "Au5": [0.08, -0.08]}, "with_spin_orbit": {"sizes_of_spin_moments_μB": {"Mn": 4.27}}, "without_it_on_the_same_k_points": {"sizes_of_spin_moments_μB": {"Mn": 4.28}}, "list_of_orders": [{"order": "the ground state's order (spins opposed in all of the Mn1–Mn2 pairs at 3.10 Å, none of the Mn1–Mn1 pairs at 3.92 Å, none of the Mn2–Mn2 pairs at 3.99 Å, half of the Mn1–Mn2 pairs at 4.81 Å and none at 4.84 Å)", "energy_meV_per_magnetic_atom": -34}, {"order": "spins opposed in all of the Mn1–Mn2 pairs at 3.10 Å, all of the Mn1–Mn1 pairs at 3.92 Å, all of the Mn2–Mn2 pairs at 3.99 Å, all of the Mn1–Mn2 pairs at 4.81 Å and none at 4.84 Å", "energy_meV_per_magnetic_atom": -8.1}, {"order": "spins opposed in all of the Mn1–Mn2 pairs at 3.10 Å, none of the Mn1–Mn1 pairs at 3.92 Å, none of the Mn2–Mn2 pairs at 3.99 Å, all of the Mn1–Mn2 pairs at 4.81 Å and all at 4.84 Å", "energy_meV_per_magnetic_atom": -7.5}, {"order": "parallel spins", "energy_meV_per_magnetic_atom": 0}]}, "structure": {"cell": {"a": 12.562, "b": 8.488, "c": 5.689, "beta": 103.53}, "sites": [["Mn", "4a", 0, 0.1612, 0], ["Mn", "4a", 0.1754, 0.3326, 0.8144], ["Pd", "4a", 0.0064, 0.1691, 0.5019], ["Pd", "4a", 0.338, 0.1678, 0.6583], ["Au", "4a", 0.0084, 0.4941, 0.9837], ["Au", "4a", 0.1658, 0.0072, 0.834], ["Au", "4a", 0.1699, 0.329, 0.3172], ["Au", "4a", 0.3396, 0.1678, 0.1561], ["Au", "4a", 0.3402, 0.4981, 0.6601]], "relaxed_in": "r²SCAN", "starting_structure": "a calculated one from the Alexandria database"}, "ground_state": {"method": "r²SCAN", "program": "dft", "energy_above_hull_meV_per_atom": 24}, "notes_on_the_results": {"notes": ["By their coarse meshes of k-points, the list's energies can be several meV off.", "Spins are opposed in all of the Mn1–Mn2 pairs at 3.03 Å and in none of the Mn1–Mn1 pairs at 3.95 Å. The spins form (100) layers 2.1 to 4.0 Å apart, two up and two down.", "This is the lowest state found from 11 collinear starts. The list's distances and energies, per Mn, are from rougher runs with fewer k-points, on the structure relaxed from parallel spins. With the two compared states relaxed and with the full k-points, this state lies 36 meV per Mn below parallel spins. The list leaves out further states, from −6.1 up."]}}